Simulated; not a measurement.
{"formula": "CsBe2VF8", "space_group": "R-3", "property": "relaxed structure and formation energy", "method": {"name": "r²SCAN+U (U = 1 eV on V)", "program": "dft", "known_error": "On oxides and halides with a U in our tests, it missed measured formation enthalpies by 0.03 eV per atom and volumes by 1% on average. Its competing phases and elements may have used any of our builds. Put on one zero, their energies agreed within 0.13 meV per atom in nine of ten, but about one magnetic run in fifty ended in another state."}, "notes": ["A learned potential took the relaxation's first steps, and DFT finished it. No distortion of lower symmetry was looked for, except any that an order of spins or orbitals brings, so the crystal may be unstable against one.", "The hull is built from a list of measured and predicted phases of these elements, in the same method. Most of those were relaxed by a learned potential and then loosely by DFT, which in a few left the potential's cell as it was.", "The energies of the metals with a U, and of O₂, F₂ and Cl₂, each have a shift that is fitted to measured formation enthalpies.", "In our tests on fluorides of Cr and Co, the method favoured the metal's higher valence by about 0.2 eV per metal atom, which bears on the energy above the hull.", "A label such as F1 counts that element's sites, in the structure's order.", "The formation energy is relative to bcc Cs, hcp Be, V's fitted energy and F₂'s fitted energy.", "Our list of phases has no other structure of this formula, so none was compared.", "In our tests on five chlorides and bromides, the gap in r²SCAN with a U was up to 1.5 eV too narrow. We have tested no fluoride, whose gap may be several eV too narrow.", "r²SCAN+U can choose the wrong magnetic order, or give one to a crystal that really has none."], "caution": "Some of these results are doubtful; see the notes after them.", "structure": {"cell": {"a": 4.906, "c": 25.697}, "sites": [["Cs", "3a", 0, 0, 0], ["Be", "6c", 0, 0, 0.2328], ["V", "3b", 0, 0, 0.5], ["F", "6c", 0, 0, 0.2907], ["F", "18f", 0.0139, 0.3921, 0.8775]], "relaxed_in": "r²SCAN+U (U = 1 eV on V)", "before_relaxation": {"source": "a calculated one from the Alexandria database", "space_group": "R-3", "cell": {"a": 5.035, "c": 25.577}, "sites": [["Cs", "3a", 0, 0, 0], ["Be", "6c", 0, 0, 0.2343], ["V", "3b", 0, 0, 0.5], ["F", "6c", 0, 0, 0.2928], ["F", "18f", 0.0147, 0.4035, 0.8786]]}}, "values": {"formation_energy_eV_per_atom": -3.365, "energy_above_hull_meV_per_atom": 5, "band_gap_eV": 1.94, "gap_is_direct": false, "least_direct_gap_eV": 1.97, "density_g_per_cm3": 3.29, "volume_Å3_per_atom": 14.88, "magnetic_order": "ferromagnetic", "kind_of_order_is_decided_in_this_method": false, "net_moment_μB_per_formula_unit": 2.0, "dimensions_of_bonding": 3, "is_polar": false, "nearest_neighbours_Å": {"Be–F": 1.49, "V–F": 1.94, "Cs–F": 3.04}, "neighbours": {"Cs": "12 F (6 at 3.04 and 6 at 3.67 Å) [6 more F at 4.36 Å]", "Be": "4 F (1 at 1.49 and 3 at 1.58 Å) [BeF₄ tetrahedron]", "V": "6 F at 1.94 Å [VF₆ octahedron]", "F1": "1 Be at 1.49 Å and 3 Cs at 3.04 Å", "F2": "1 Be at 1.58 Å, 1 V at 1.94 Å and 1 Cs at 3.67 Å"}, "shortest_distances_of_other_pairs_Å": {"Be–V": 3.3, "Cs–Be": 3.83}, "lowest_mixture_of_other_formulas": [{"formula": "BeF2", "space_group": "P3_121", "share_of_atoms": 0.5, "formation_energy_eV_per_atom": -3.517, "structure_is_from": "the Materials Project"}, {"formula": "CsVF4", "space_group": "Pmmn", "share_of_atoms": 0.5, "formation_energy_eV_per_atom": -3.224, "structure_is_from": "the Materials Project"}], "energy_above_that_mixture_meV_per_atom": 5}, "notes_on_the_results": {"notes": ["The lowest orders that were compared lie within 1 meV per magnetic atom of each other, so in this method the crystal would order only below about 10 K, if at all, unless other pairs of spins couple more strongly.", "Through its 4 F, Be shares corners with 3 V. Through its 6 F, V shares corners with 6 Be. That count leaves out Cs.", "The magnetic order is undecided, since the lowest states are too close to rank with confidence.", "Occupations of the d shells' natural orbitals, out of 1 for each spin, with U = 1 eV on V: V, majority 0.99 × 2, 0.19 × 2, 0.11 and minority 0.17 × 2, 0.09, 0.06 × 2.", "The electrons with a U may settle in several states, and this is the lowest that a search found in this cell.", "The band gap is indirect, from the zone-boundary point k = (0.5, 0, 0.5) to Γ. Both edges of the gap belong to the majority spin. The least direct gap within one spin lies at the zone-boundary point k = (0.5, 0, 0.5). Here k is in the reciprocal axes of the conventional cell."]}, "run_times": {"relaxation_and_ground_state": ["The learned potential PET-OMat, first guess at the structure, which DFT may not use (12 atoms): 8 s on 4 vCPUs (AMD EPYC).", "r²SCAN+U single point, 7 runs (spin-polarised): from 9 s (12 atoms, 32 k-points, light settings) to 33 s (24 atoms, 16 k-points, light settings) on 4 vCPUs (Intel Xeon), summing to 2.1 min.", "r²SCAN+U single point, 2 runs (spin-polarised): 6 s (12 atoms, 256 k-points) and 16 s (24 atoms, 128 k-points) on 16 vCPUs.", "r²SCAN+U search for the lowest filling of the orbitals, 2 runs (12 atoms, 16 k-points, spin-polarised, light settings): 10 to 29 s each on 4 vCPUs (Intel Xeon).", "r²SCAN+U relaxation (12 atoms, 49 k-points, spin-polarised, 6 steps): 10 s on 16 vCPUs (Intel Xeon).", "r²SCAN+U single point (12 atoms, 32 k-points, light settings): 14 s on 4 vCPUs (Intel Xeon).", "r²SCAN+U single point with band energies, 2 runs (12 atoms, 256 k-points, spin-polarised): 9 s (bands at 47 k-points) and 22 s (bands at 79 k-points) on 16 vCPUs (Intel Xeon).", "Together these used 29 vCPU-minutes."]}}